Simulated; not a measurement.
{"formula": "BeZnGe2As4", "space_group": "I-4", "property": "point defect", "of": {"defect": "O on As's site"}, "method": {"name": "HSE06 supercell at one k-point, with the atoms held where r²SCAN left them after a search in PBEsol, and corrected for its size", "program": "VASP 6.6.1, with our DFT code for the band gap and the permittivities, our DFT code for the step to the valence-band top, and pydefect 0.10.1 for the correction", "known_error": "Twenty donors' levels were 0.13 eV from measured ones on average, but the eight deeper than 0.1 eV were 0.3 off and the worst 1.2. Any check of this hybrid's levels against measurement, here or in the notes, used r²SCAN's step from the supercell's highest filled level to the valence-band top. None was repeated with the hybrid's own step, which is used here. That step is calculated in our DFT code, and is taken to be the same in VASP."}, "notes": ["Charges from +1 to −3 were calculated, in a supercell of 48 atoms whose images lie 10.3 Å apart. There, at one mean-value k-point, away from Γ, VASP relaxed 16 defect structures with PBEsol, and then, with r²SCAN, the best at each charge that the defect held. A relaxation stops, often at its first step in the second functional, once it is predicted to gain under 4 meV more in the first or 8 meV in the second, and that gain is counted. One that runs out of steps may have up to 50 meV left. The size correction (after Kumagai and Oba) uses a static permittivity of 13.4 to 13.7 by axis.", "Only the nearest neighbours are listed, so longer bonds may be left out."], "values": {"host_band_gap_eV": 1.3, "stable_charges": [0, -1], "transition_levels": [{"charges": "0/-1", "above_valence_band_eV": 0.43, "below_conduction_band_eV": 0.87}]}, "structure": {"cell": {"a": 5.53, "c": 11.049}, "sites": [["Be", "2a", 0, 0, 0], ["Zn", "2c", 0, 0.5, 0.25], ["Ge", "2b", 0, 0, 0.5], ["Ge", "2d", 0, 0.5, 0.75], ["As", "8g", 0.2363, 0.2369, 0.12]], "relaxed_in": "r²SCAN", "starting_structure": "a calculated one from the Open Quantum Materials Database"}, "ground_state": {"method": "r²SCAN", "program": "our DFT code", "energy_above_hull_meV_per_atom": 9, "magnetic_order": "none"}, "notes_on_the_results": {"notes": ["VASP then ran HSE06 on five of the defect's structures and on the perfect cell, with the atoms held. Those are the states that were stable in r²SCAN or might become so, and the hybrid hasn't tested any other charge. The valence-band top is the perfect cell's highest level, moved by HSE06's own step from its k-point to the true top, and the gap of 1.3 eV is HSE06's by our DFT code. The step from the perfect cell's highest filled level to the valence-band top is 0.25 eV, by two HSE06 runs in our DFT code on r²SCAN's structures: the perfect supercell at its one k-point, and the crystal's own cell on a k-mesh. Having only one k-point shifts that level, usually downwards through the exact exchange, and counting the step from it cancels that error.", "As the Fermi level rises through the gap, the defect's charge goes from 0 to −1. (0/−1) lies 0.43 eV above the valence-band top and 0.87 eV below the conduction-band bottom. No positive state was found to be stable in the gap (though the crossing (+1/0) lies only 0.17 eV inside the valence band).", "Counting from the valence-band top, the study from r²SCAN's energies, in the same gap, has (0/−1) at 0.40 eV.", "At a charge of 0, with one unpaired electron and 45% of the atoms' spin on one Ge, it has 1 Be at 1.60 Å, 1 Ge at 1.90 Å and 1 Zn at 2.17 Å, where As had 1 Be at 2.28 Å, 1 Zn at 2.43 Å and 2 Ge at 2.44 Å (of which 1 Ge is now 3.07 Å away), and lies 0.6 Å off the site. At a charge of −1, it has 1 Be at 1.58 Å, 1 Ge at 1.90 Å and 1 Zn at 2.11 Å, where As had 1 Be at 2.28 Å, 1 Zn at 2.43 Å and 2 Ge at 2.44 Å (of which 1 Ge is now 2.99 Å away), and lies 0.8 Å off the site.", "The remaining notes are on the crystal's structure and ground state.", "At its size, the gap in r²SCAN is typically 20 to 40% too narrow, by our tests, and can be under half the real one."]}, "run_times": {"this_property": ["Our DFT code, r²SCAN single point (8 atoms, 4×4×4 k-mesh): 8 s on 4 vCPUs (AMD EPYC).", "Our DFT code, HSE06 single point with band energies (8 atoms, 5×5×5 k-mesh, bands at 3 k-points): 98 s on 16 vCPUs (AMD EPYC).", "Our DFT code, r²SCAN single point with band energies (8 atoms, 128 k-points, bands at 4 k-points): 11 s on 4 vCPUs (AMD EPYC).", "Our DFT code, r²SCAN DFPT Γ-point phonons, permittivity and Born charges with their ground state (8 atoms, 128 k-points, 432-point k-mesh for the density and further k-points of its own for the field's response): 2.1 min on 16 vCPUs (AMD EPYC).", "pydefect, finite-size charge corrections, 21 runs: 2 to 3 s each on 4 vCPUs (AMD EPYC), summing to 49 s.", "Our DFT code, HSE06 single point of the perfect supercell for the step to the valence-band top (48 atoms, 1 k-point): 22 s on 16 vCPUs (Intel Xeon).", "Our DFT code, HSE06 single point with band edges for the step to the valence-band top (8 atoms, 125 k-points): 17 s on 16 vCPUs (Intel Xeon).", "Its runs, timed or not, include those on the perfect crystal, and the semilocal search for the defect's structures."]}}